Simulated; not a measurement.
{"formula": "AgInSe2", "space_group": "R3m", "property": "optical response and colour of a metal", "method": {"name": "r²SCAN+rVV10", "program": "dft", "known_error": "In our tests on 21 metals, its reflectance near 633 nm missed the measured one by 4 percentage points in the median, but by 19 to 28 in copper, TiN and AuAl₂, and in an earlier test by 38 in VN."}, "notes": ["The spectrum is that of independent particles, without local fields or spin–orbit coupling. The free electrons' damping isn't calculated, but taken as 0.1 eV. The transitions between bands are smeared by 0.1 eV, and their lifetimes, which would smooth peaks and dips, are left out.", "A reflectance is a flat surface's at normal incidence, and the colour is that of its mirror reflection in daylight. They and ε are means over polarisations. The film is free-standing and has that mean ε, and the sunlight is AM1.5G. The sphere is far smaller than the wavelength, and a value for a range is a mean over photon energy.", "r²SCAN+rVV10 puts the filled d bands of Ag too high, so any transitions from them begin too low, in a true metal by some tenths of an eV.", "The remaining notes are on the crystal's structure and ground state.", "r²SCAN+rVV10 puts Cu's and Ag's filled d levels too high, so such a compound's gap is typically 0.6 to 1.1 eV too narrow, and can close."], "caution": "Some of these results are doubtful; see the notes after them.", "values": {"unscreened_plasma_energy_of_free_electrons_eV": null, "polarisation_of_plasmon_and_onset": "none, as they are those of the mean ε", "lowest_plasmon_eV": null, "interband_onset_eV": null, "reflectance_percent": {"450 nm": 25, "550 nm": 24, "633 nm": 25, "650 nm": 24}, "permittivity_at_633_nm": {"ε1": 7.7, "ε2": 3.8}, "interband_ε2": {"0.5 eV": 4.7, "0.75 eV": 3.1, "1 eV": 2.1, "1.25 eV": 2.0, "1.5 eV": 2.2, "2 eV": 4.0, "3 eV": 4.1, "5 eV": 8.7}, "colour_CIELAB": {"L*": 56, "a*": 1, "b*": -1, "C*": 1}, "sunlight_absorbed_by_an_opaque_piece_percent": 77, "daylight_through_a_10_nm_film_percent": 65, "width_of_hyperbolic_range_eV": 0.04, "absorption_of_a_small_sphere_in_water_um2_per_um3": {"400 to 700 nm": 7.4, "700 to 1350 nm": 3.2}, "mean_interband_ε2_from_800_to_2500_nm": 2.6}, "structure": {"cell": {"a": 4.316, "c": 20.672}, "sites": [["Ag", "3a", 0, 0, 0], ["In", "3a", 0, 0, 0.4814], ["Se", "3a", 0, 0, 0.36], ["Se", "3a", 0, 0, 0.8666]], "relaxed_in": "r²SCAN+rVV10", "starting_structure": "a calculated one from the Alexandria database"}, "ground_state": {"method": "r²SCAN+rVV10", "program": "dft", "energy_above_hull_meV_per_atom": 84, "magnetic_order": "none"}, "notes_on_the_results": {"notes": ["In this method it is a semimetal, whose few free carriers depend on how the Fermi level is smeared. Their plasma energy comes out about 1.1 eV (1.3 across c and 0.6 along c), which is too rough to count as a value, and the plasmon gets none either.", "Up to 8 eV, the mean ε₂ of the transitions between bands has a local peak of 8.6 at 5.0 eV. It is already over 1 at 0.3 eV, the lowest energy that is looked at, so no onset is given.", "At 633 nm, by axis, ε is 6.4 + 2.0i across c and 10 + 7.5i along c. Depending on the polarisation, it reflects 20% across c and 34% along c, a contrast of 14 points.", "Between 0.5 and 5 eV, a small sphere of it in water absorbs with its most prominent peak at 0.61 eV, where its cross-section for each volume is 7.8 μm² per μm³ and ε is −1.5 + 5.1i for the polarisation that absorbs most. By 5 eV that cross-section has risen further, to 35. The sphere's plasmon needs ε₁ near −3.5 and a small ε₂.", "From 0.3 eV, the lowest energy that is looked at, to 0.68 eV, ε₁ is negative for one polarisation and positive for another, and that is the widest of several such stretches. But to count as hyperbolic it has to be larger in size than ε₂ in both, and no such range is 0.05 eV wide. Within that stretch it comes nearest at 0.39 eV, where ε is −12 + 11i across c and 4.7 + 4.0i along c.", "The remaining notes are on the crystal's structure and ground state.", "The crystal lies 84 meV per atom above another structure of this formula, a measured one (COD 1509409) in space group I-42d."]}, "run_times": {"this_property": ["r²SCAN+rVV10 single point with independent-particle optics (4 atoms, 500 k-points, 31 empty bands): 28 min on 4 vCPUs (AMD EPYC)."]}}